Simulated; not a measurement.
{"what": "The passage of one He atom from the gas through graphene with a divacancy.", "series": ["Gases through graphene with a divacancy (the gas changes)", "He through openings in graphene (the opening changes)", "He through sheets with a divacancy (the sheet changes)"], "method": "Plane-wave PAW DFT in VASP 6.6.1, with Gaussian smearing of 0.05 eV, and a correction of the energy for the cell's dipole. Structures, and every value that names no other method, are from r²SCAN+rVV10 on a shifted 2×2 k-mesh, at its own lattice constant. Structures, paths and vibrations are on quicker settings (450 eV, coarser grids and softer datasets), and the values under energies are single points at 500 eV. At each minimum and top the next lower total moment was tried too. So was the next higher, if the free guest and the empty sheet have that much, if moments were opposed, or if the gap for turning a spin was under 1.2 eV. Where a low-lying state had two or more unpaired electrons on separate atoms, one start with those opposed was tried as well. The values of HSE06+D3(BJ), rev-vdW-DF2, RPBE+D3(0) are single points at those structures, from r²SCAN+rVV10's lowest spin state and any of another total within 0.4 eV, and not their own minima or saddles. HSE06's coarse exchange grid moves a helium atom's energy with its place, so each of its values counts from the lone atom at that same place. D3 is added by the library dftd3, with no three-body term. Each value under energies includes the change that r²SCAN+rVV10 gave on a shifted 4×4 k-mesh. The periodic cell is neutral, with one guest, and the sheet free-standing, with no substrate or field. Spin is collinear, with no spin–orbit coupling. Energies are static, with no zero-point or thermal terms, except where they say so.", "search": "The learned potential PET-MAD-S 1.6 proposed the structures. It relaxed the gas from 36 random places and turns within the sheet, each at a fixed height and within 2.1 Å of the defect's middle, and from ten above it. From 1 of the lowest of those in which the gas and the sheet stayed whole, it pulled the gas out to both sides, which gave 1 whole way through. r²SCAN+rVV10 followed the lowest from end to end, by our own optimiser: each image was relaxed across the path, with a spring to its proposed place, and the saddles of any highest humps were then converged with no spring. A saddle's order was tested only in the gas's own vibrations. Minima were relaxed in r²SCAN+rVV10 with every atom free and the cell fixed. No way was tried on which the gas comes out in pieces or changes atoms with the sheet, and reactions weren't searched for, so a lower route or minimum may exist.", "lab_check": "This kind missed four of its five marks against measurements, in r²SCAN+rVV10, one of them only for want of two rates. The barriers out of bilayer silica's cage for Ar, Kr and Xe are 1% under, 11% over and 22% over those that we infer from release temperatures on Ru (Zhong et al., Adv. Funct. Mater. 29, 1806583), so their rise from Ar to Xe is 57% too steep. Ten wells on graphene are 19% deeper in all than values scaled from graphite's, and neon's twice as deep. Three wells' heights are within 4%. Of twelve measured limits on rates through perfect sheets, ten are met, and for two we have no rate. We found no measured barrier for a known vacancy, boundary or hole, so those are unchecked.", "known_errors": "The search can miss a lower path or minimum. Eight random cases were searched again, harder and from another seed: seven gave the same within 2 meV, and one a top 16% higher. In cells 1.8 times as large, three cases on graphene and h-BN had tops and wells within 7%. The other functionals are at the main one's lattice constant, so part of their spread is strain. In graphene and h-BN, RPBE gains about 0.8 eV for each Å by which the sheet's bonds lengthen in all, which can be most of a low barrier, and rev-vdW-DF2 a third of that. On the chalcogenides that turns the relaxations' noise into up to 0.01 eV, or all of helium's well. ", "definitions": "Energies count from the free, relaxed gas and the empty sheet, unless they say otherwise. The path runs from above the sheet to below it. A height is that of the gas's centre of mass over the sheet's middle plane, as that lies about the opening. A well is a minimum in which the gas is whole, and none of its atoms lies within 1.2 times their covalent radii's sum of one of the sheet's. A minimum that fails that test counts as bonded, but for a noble gas's. The energy that is simply called the well's is that of the lowest before the path's first hump, or where the faces are alike, of any deeper one after its last, whose mirror image would come first. One within the opening is any between the first and last humps, and can lie outside the sheet. The contacts are the shortest, and the tightest for the atoms' covalent radii, and needn't be whole shells. An element's widening is the mean move, away from the gas and within the sheet's plane, of its atom that is nearest to the gas and any up to 0.3 Å further.", "empty_sheet": {"cell": "C70", "lattice_constant_A": 2.456, "faces_are_alike": true, "widest_straight_channel_radius_to_the_nuclei_A": 1.77, "buckling_A": 0.0, "cell_moment_muB": 0, "about": "It was relaxed from the lowest form that an earlier search, in our DFT code, had found from starts near the plain cut. One whose atoms have hopped to other sites could be lower.", "largest_move_as_the_opening_relaxed_A": 0.34}, "free_gas": {"moment_muB": 0}, "energies": {"top_over_the_free_gas_eV": {"r²SCAN+rVV10": 3.0, "HSE06+D3(BJ)": 2.96, "rev-vdW-DF2": 3.06, "RPBE+D3(0)": 3.24}, "well_over_the_free_gas_eV": {"r²SCAN+rVV10": -0.016, "HSE06+D3(BJ)": -0.021, "rev-vdW-DF2": -0.022, "RPBE+D3(0)": -0.027}, "top_over_the_well_eV": {"r²SCAN+rVV10": 3.02, "HSE06+D3(BJ)": 2.98, "rev-vdW-DF2": 3.08, "RPBE+D3(0)": 3.26}}, "agreement": {"top_over_the_free_gas": "The 4 functionals span 0.28 eV (9% of r²SCAN+rVV10's value), and agree on the sign.", "well_over_the_free_gas": "The 4 functionals span 0.011 eV (69% of r²SCAN+rVV10's value), and agree on the sign."}, "the_gas's_vibrations_per_cm": {"about": "Harmonic, with the sheet held still, and negative where imaginary. Those under about 100 are within the noise.", "at_the_top": [575, 1322], "along_the_path": -614}, "what_zero_point_energy_would_add_to_the_top_eV": 0.118, "rates": {"about": "Passages a second through one opening, from the gas at 1 bar, by harmonic transition-state theory with no tunnelling: the prefactor times exp(−top/kT). The prefactor has the ideal gas's free energy, and its vibrations and zero-point energy, free and at the top, with the sheet held still and soft or imaginary modes taken as at least 50 cm⁻¹. It counts one saddle, however many alike there are, and assumes that the opening is empty, so it's rough, by a factor of ten or more. A method whose rate would exceed that at which the gas arrives at the channel is left out.", "at_25_C": {"the_gas's_entropy_J_per_mol_K": 126, "log10_of_arrivals_per_s": 8.9, "log10_of_the_prefactor_per_s": 5.3, "log10_of_the_rate_per_s": {"r²SCAN+rVV10": -45.4, "HSE06+D3(BJ)": -44.7, "rev-vdW-DF2": -46.4, "RPBE+D3(0)": -49.4}, "spread_in_decades": 4.7}, "at_400_C": {"the_gas's_entropy_J_per_mol_K": 143, "log10_of_arrivals_per_s": 8.7, "log10_of_the_prefactor_per_s": 6.1, "log10_of_the_rate_per_s": {"r²SCAN+rVV10": -16.4, "HSE06+D3(BJ)": -16.1, "rev-vdW-DF2": -16.9, "RPBE+D3(0)": -18.2}, "spread_in_decades": 2.1}}, "well_before_the_top": {"height_A": 2.85, "from_the_axis_A": 0.07, "closest_contacts_A": ["He to C 3.32", "He to C 3.33", "He to C 3.38", "He to C 3.38", "He to C 3.61", "He to C 3.61"], "bader_charge_e": -0.01, "largest_move_of_a_sheet_atom_A": 0.0, "cell_moment_muB": 0}, "top_of_the_path": {"height_A": 0.0, "from_the_axis_A": 0.0, "closest_contacts_A": ["He to C 1.85", "He to C 1.85", "He to C 1.85", "He to C 1.85", "He to C 2.22", "He to C 2.22"], "bader_charge_e": -0.05, "widening_A": {"C": 0.08}, "largest_move_of_a_sheet_atom_A": 0.09, "cell_moment_muB": 0, "energy_of_deforming_the_sheet_alone_eV": 0.38}, "path": {"about": "In r²SCAN+rVV10 on the quicker settings and the coarser mesh, with the smearing's entropy. Here energies count from the first image, in which the gas is already near the sheet, at about -0.02 eV from the free gas. The images include the saddles that were climbed. The others are only roughly relaxed, on springs, and can lie a few per cent over those. Of two humps that mirror each other only one was climbed.", "images_height_A": [3.0, 2.5, 2.01, 1.51, 1.0, 0.5, 0.0, -0.5, -1.0, -1.5, -2.0, -2.5, -3.0], "images_eV": [0.0, 0.01, 0.08, 0.38, 1.16, 2.35, 3.02, 2.36, 1.17, 0.39, 0.08, 0.01, 0.0], "saddles": [{"height_A": 0.0, "eV": 3.02}]}, "structures": {"about": "Cartesian positions in Å, from r²SCAN+rVV10, of the guest and then of 24 of the sheet's atoms about its way.", "cell": [[14.737, 0.0, 0.0], [-7.368, 12.762, 0.0], [0.0, 0.0, 14.0]], "empty": ["C -1.94 2.46 0.00", "C -0.87 1.54 0.00", "C -1.89 3.87 0.00", "C 1.89 -3.87 0.00", "C 0.87 -1.54 0.00", "C 1.94 -2.46 0.00", "C 1.77 0.02 0.00", "C 3.10 -0.45 0.00", "C 0.43 2.20 0.00", "C 1.69 1.47 0.00", "C -0.64 4.52 0.00", "C 0.53 3.72 0.00", "C 3.20 -1.85 0.00", "C 4.29 0.30 0.00", "C 2.95 2.32 0.00", "C 4.24 1.71 0.00", "C -4.29 -0.30 0.00", "C -2.95 -2.32 0.00", "C -3.10 0.45 0.00", "C -1.77 -0.02 0.00", "C -3.20 1.85 0.00", "C -0.53 -3.72 0.00", "C -1.69 -1.47 0.00", "C -0.43 -2.20 0.00"], "well_before_the_top": ["He 0.05 -0.04 2.85", "C -1.94 2.46 0.00", "C -0.87 1.54 0.00", "C -1.89 3.87 0.00", "C 1.89 -3.87 0.00", "C 0.87 -1.54 0.00", "C 1.94 -2.46 0.00", "C 1.77 0.02 0.00", "C 3.10 -0.45 0.00", "C 0.43 2.20 0.00", "C 1.69 1.47 0.00", "C -0.64 4.52 0.00", "C 0.53 3.72 0.00", "C 3.20 -1.85 0.00", "C 4.29 0.30 0.00", "C 2.95 2.32 0.00", "C 4.24 1.71 0.00", "C -4.29 -0.30 0.00", "C -2.95 -2.32 0.00", "C -3.10 0.45 0.00", "C -1.77 -0.02 0.00", "C -3.20 1.85 0.00", "C -0.53 -3.72 0.00", "C -1.69 -1.47 0.00", "C -0.43 -2.20 0.00"], "top_of_the_path": ["He 0.00 0.00 0.00", "C -1.99 2.50 0.01", "C -0.95 1.59 0.01", "C -1.91 3.89 0.01", "C 1.91 -3.89 -0.01", "C 0.95 -1.59 -0.01", "C 1.99 -2.50 -0.01", "C 1.85 -0.02 -0.01", "C 3.16 -0.48 -0.01", "C 0.40 2.18 0.00", "C 1.69 1.44 0.00", "C -0.64 4.52 0.00", "C 0.52 3.71 0.00", "C 3.24 -1.87 -0.01", "C 4.33 0.29 -0.01", "C 2.95 2.31 0.00", "C 4.24 1.70 0.00", "C -4.33 -0.29 0.01", "C -2.95 -2.31 0.00", "C -3.16 0.48 0.01", "C -1.85 0.02 0.01", "C -3.24 1.87 0.01", "C -0.52 -3.71 0.00", "C -1.69 -1.44 0.00", "C -0.40 -2.18 0.00"]}, "run_times": ["r²SCAN+rVV10 relaxations of the perfect sheet's unit in VASP, at eight lattice constants (2 atoms): 292 s on 8 vCPUs (AMD EPYC).", "r²SCAN+rVV10 relaxation in VASP, with any trials of other spin states, 5 runs (70 to 71 atoms): 962 to 1,336 s each on 16 vCPUs (AMD EPYC, Intel Xeon).", "a search for resting places and paths, by the learned potential PET-MAD-S 1.6 (71 atoms): 124 s on 8 vCPUs (Intel Xeon).", "r²SCAN+rVV10 relaxation of one image across its path, in VASP, 13 runs (71 atoms): 257 to 604 s each on 16 vCPUs (AMD EPYC, Intel Xeon).", "r²SCAN+rVV10 search for a saddle in VASP, with the guest's vibrations and any trials of other spin states there (71 atoms): 1,884 s on 16 vCPUs (AMD EPYC).", "single points in VASP, with any trials of other spin states, by r²SCAN+rVV10, rev-vdW-DF2, RPBE+D3(0), 3 runs (70 to 71 atoms): 2,053 to 4,008 s each on 16 vCPUs (AMD EPYC).", "single points in VASP, with any trials of other spin states, by r²SCAN+rVV10, HSE06+D3(BJ), 3 runs (70 to 71 atoms): 1,492 to 2,221 s each on 32 vCPUs (AMD EPYC).", "single points in VASP, with any trials of other spin states, by r²SCAN+rVV10, HSE06+D3(BJ), 3 runs (1 atoms): 85 to 90 s each on 8 vCPUs (AMD EPYC).", "single points in VASP, with any trials of other spin states, by r²SCAN+rVV10 (70 atoms): 1,198 s on 16 vCPUs (AMD EPYC).", "single points in VASP, with any trials of other spin states, by r²SCAN+rVV10, rev-vdW-DF2, RPBE+D3(0) (1 atoms): 152 s on 8 vCPUs (AMD EPYC).", "single points in VASP, with any trials of other spin states, by r²SCAN+rVV10 (1 atoms): 49 s on 8 vCPUs (AMD EPYC)."]}